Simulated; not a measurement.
{"formula": "Rh2Ge3Se3", "space_group": "R-3", "property": "point defect", "of": {"defect": "I on Se's site", "site": ["Se", "18f", 0.0242, 0.1866, 0.3338]}, "method": {"name": "r²SCAN supercell at one k-point, searched from several starting structures in PBEsol, corrected for its size, and set against HSE06's band edges", "program": "VASP 6.6.1, with our DFT code for the band edges and the permittivity, and pydefect 0.10.1 for the correction"}, "notes": ["I₂ is taken as no richer than at 1000 K and 1 bar, and all else is at 0 K.", "Only the nearest neighbours are listed, so longer bonds may be left out."], "caution": "Some of these results are doubtful; see the notes after them.", "values": {"host_band_gap_eV": 0.97, "stable_charges": [1, 0], "transition_levels": [{"charges": "+1/0", "above_valence_band_eV": 0.93, "below_conduction_band_eV": 0.04, "kind": "shallow donor"}], "formation_energy_with_fermi_level_at_valence_band_top_eV": {"+1": 1.66, "0": 2.6}, "formation_energy_with_fermi_level_in_mid_gap_eV": 2.15, "growth_for_these_energies": {"favours_the_defect": "most", "chemical_potentials_from_elements_at_0_K_eV": {"I": -1.06, "Se": -0.73}, "in_equilibrium_with": ["elemental Ge", "I₂ gas at 1000 K and 1 bar", "solid RhGe from the Materials Project"]}}, "structure": {"cell": {"a": 12.125, "c": 14.93}, "sites": [["Rh", "6c", 0, 0, 0.2469], ["Rh", "18f", 0.0011, 0.4973, 0.2491], ["Ge", "18f", 0.0106, 0.174, 0.8391], ["Ge", "18f", 0.0587, 0.6036, 0.106], ["Se", "18f", 0.0242, 0.1866, 0.3338], ["Se", "18f", 0.0509, 0.597, 0.5966]], "relaxed_in": "r²SCAN", "starting_structure": "a calculated one from the Materials Project"}, "ground_state": {"method": "r²SCAN", "program": "our DFT code", "energy_above_hull_meV_per_atom": 0, "magnetic_order": "none"}, "notes_on_the_results": {"notes": ["Charges from +1 to −1 were calculated, in a supercell of 64 atoms whose images lie 12.1 Å apart. There, at one mean-value k-point, away from Γ, VASP relaxed eleven defect structures with PBEsol, and then, with r²SCAN, the best at each charge that the defect held. A relaxation stops, often at its first step in the second functional, once it is predicted to gain under 4 meV more in the first or 8 meV in the second, and that gain is counted. One that runs out of steps may have up to 50 meV left. The size correction (after Kumagai and Oba) uses a static permittivity of 22. Of two sites it is on the one that is lowest at a charge of +1, by 0.01 eV in PBEsol. Its other charges were started only there, and on another site its levels may differ.", "Aligned by the mean electrostatic potential, HSE06's valence-band top lies 0.12 eV below r²SCAN's, and its conduction-band bottom 0.21 eV above r²SCAN's, whose gap is 0.65 eV with the supercell's settings. Unless it is said below, a deep level stays put while those edges move, so its depth changes by that edge's shift.", "The level (+1/0) is shallow: no deeper state of its electron was found by a search that began in PBEsol, and a hydrogen-like model with a calculated band mass of 1.3 free-electron masses binds it by roughly 0.038 eV.", "At a charge of +1, it has 2 Rh at 2.58 to 2.63 Å and 2 Ge at 2.72 to 2.95 Å, where Se had 2 Rh at 2.50 to 2.55 Å and 2 Ge at 2.52 to 2.68 Å.", "This method can miss carriers that trap themselves on low-spin Co in its oxides, so it may miss one on Rh here, and a shallow level may in truth be deep. At a charge of −1 the extra electrons spread widely from each of the search's usual starting structures that settled in PBEsol, whose conduction band lies too low. So four distorted starting structures were relaxed again at a k-point where that band lies 0.09 eV higher. None gave a settled structure with those electrons localised in the gap. A DX centre isn't ruled out.", "The remaining notes are on the crystal's structure and ground state.", "At its size, the gap in r²SCAN is typically 20 to 40% too narrow, by our tests, and can be under half the real one."], "on_the_method": {"known_error": "Twenty donors' levels were 0.15 eV from measured ones on average, but the seven deeper than 0.1 eV were 0.4 off and the worst 1.4; formation energies were 0.5 eV off for Schottky and Frenkel pairs, nearly all in halides, and a like calculation of neutral oxygen vacancies was 0.8 eV off."}}, "run_times": {"this_property": ["Our DFT code, r²SCAN single point (32 atoms, 3×3×3 k-mesh): 26 s on 4 vCPUs (AMD EPYC).", "Our DFT code, HSE06 single point with band energies (32 atoms, 32 k-points, bands at 1 k-point): 5.1 min on 32 vCPUs (AMD EPYC).", "Our DFT code, HSE06 single point (32 atoms, 32 k-points): 3.8 min on 32 vCPUs (AMD EPYC).", "Our DFT code, r²SCAN single point with band energies (32 atoms, 32 k-points, bands at 4 k-points): 14 s on 16 vCPUs (AMD EPYC).", "Our DFT code, r²SCAN DFPT Γ-point phonons, permittivity and Born charges with their ground state (32 atoms, 54 k-points, further k-points of its own for the field's response): 10 min on 16 vCPUs (AMD EPYC).", "pydefect, finite-size charge corrections, 10 runs: 2 to 4 s each on 4 vCPUs (AMD EPYC), summing to 23 s.", "Its runs, timed or not, include those on the perfect crystal, and any on an element, but not those behind its hull of competing phases."]}}